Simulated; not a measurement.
{"material": "amorphous SiO₂/largely crystalline HfO₂ with an oxide layer of 75% Be and 25% Ti", "family": "dipole layers between amorphous silica and largely crystalline hafnia", "design": {"dopant": "Ti", "codopant": "Be", "share": 75}, "added_cations_1e14_per_cm2": {"Be": 5.44, "Ti": 1.81}, "method": "Learned potentials made this structure. NEP89 quenched the two films, and PET-MAD relaxed them, and then, with every mass set to 25 u, melted the middle of the stack at 5000 K, held it at 3200 K for 4.5 ps, cooled it to 1400 K in 9 ps and then to 100 K, and relaxed it. r²SCAN at 500 eV (PAW, Γ point, dipole correction) then relaxed it for up to 12 steps, towards 0.12 eV/Å. Atoms tagged 0 stayed where the potentials put them, and those tagged 2 moved as one body. The undoped stacks' and crystalline oxides' values were calculated beforehand in the DFT code, with the same PAW files. A threshold shift is the vacuum step of a blank, which is the same stack with a layer of HfO₂, less this stack's.", "check_against_measurements": "This method missed its check: for six elements, differences between mean shifts were 0.32 V off, where 0.25 was allowed and predicting no change gives 0.44. That supports a large change's direction, and not its size. The other quantities are unchecked. No measured shift was compared for Be. Measured with Ti alone, in other stacks: about +0.25 V for 1 nm of its oxide (Maeng et al., Applied Physics Letters 96, 082905, 2010).", "limits": "There is no silicon channel, gate metal or fixed charge, and the layer was put at the interface by hand. The potentials have no explicit long-range electrostatics. PET-MAD's energies favour large dipoles more than r²SCAN's do, so it probably exaggerates differences between layers. The slab's free faces can set its gap. The melt's height is fixed by an assumed volume for each oxide, which the added thickness mostly repeats.", "note": "This is one small glass. Its step scatters from glass to glass by 0.6 to 1.2 V, depending on the layer, so only the mean of many is a prediction. A state's shares are as the DFT code divides it among the atoms, and another division would give other shares.", "zero_of_the_shifts": "The blank only adds HfO₂ to HfO₂, which should shift nothing, yet its vacuum step lies 0.26 ± 0.05 V from that of the stack with no layer, for an unknown cause. So the zero of these shifts is unsure by about that much, and those from the blank were mostly more negative than the measured ones.", "threshold_shift_of_all_cells_V": {"mean": 0.125, "standard_error": 0.074, "cells": 128, "mean_from_the_stack_with_no_layer": 0.389}, "r2SCAN": {"vacuum_step_hafnia_less_silica_eV": -1.97, "slab_gap_eV": 3.596, "highest_filled_state_shares": {"Si": 0.04, "O": 0.93, "Hf": 0.0, "Ti": 0.0, "Be": 0.02}, "lowest_empty_state_shares": {"Si": 0.0, "O": 0.23, "Hf": 0.04, "Ti": 0.71, "Be": 0.02}, "threshold_shift_V": 0.43, "largest_force_left_eV_per_angstrom": 0.166, "dopants": {"Be": {"effective_coordination_number": 3.42, "oxygen_bond_angstrom": 1.608, "share_of_its_oxygens_on_Si": 0.65, "share_of_its_oxygens_on_Hf": 0.65}, "Ti": {"effective_coordination_number": 4.0, "oxygen_bond_angstrom": 1.826, "share_of_its_oxygens_on_Si": 0.25, "share_of_its_oxygens_on_Hf": 0.62}}, "Si_O_Si_bridges": 40, "oxygens_on_one_Si": 16, "O_O_bonds": 0}, "structure_from_the_learned_potentials": {"cell_angstrom": [10.5, 10.5, 29.0], "elements": "Si O Si O O O O Si Si Si O Si Si O O O O O Si O O O Si Si O O Si O O Si Si O Si O O O O O Si O O Si O O O O O Si Si O O O O Si Si O O O O O O Si Si O O O O Si O Si O O O Hf Hf O Hf Hf O Hf Hf O O O O O O O O O Hf Hf Hf O O O O O O O Hf Hf Hf Hf O O O O Hf O O O Hf O O Hf O O O O O Hf O O O O O Hf O O O O Hf O Hf Hf Hf Hf O O O O O Hf O O O Ti Be O Be O O O O O Be Be O Be Ti Be", "tags": "111110010000110110011101010101100001001110000101001011000001110010111011222111211211211111222111121211121212111112122212112122121112111112111221111111111111111111", "positions_angstrom": [[7.39, 5.484, 10.134], [1.028, 9.845, 12.401], [1.721, 4.469, 11.012], [2.4, 4.831, 17.61], [7.32, 0.276, 10.339], [4.228, 0.771, 6.427], [3.615, 0.023, 8.782], [10.163, 6.571, 10.5], [8.544, 1.323, 6.543], [1.654, 8.799, 7.047], [7.317, 7.693, 6.524], [6.32, 3.353, 6.579], [2.101, 10.205, 15.948], [6.652, 0.936, 12.715], [10.498, 6.438, 8.968], [7.407, 3.867, 9.955], [8.949, 5.468, 10.767], [3.289, 8.769, 6.878], [4.272, 9.977, 7.397], [6.551, 6.186, 11.306], [1.472, 3.414, 12.199], [9.486, 3.99, 13.177], [1.027, 1.058, 6.258], [5.958, 3.24, 9.58], [3.034, 5.487, 8.444], [5.422, 2.341, 10.824], [7.544, 6.204, 7.167], [9.694, 7.923, 11.125], [8.376, 9.32, 8.407], [5.696, 2.355, 12.475], [0.189, 2.891, 13.01], [3.107, 3.1, 7.553], [0.102, 6.146, 7.389], [7.594, 2.522, 5.994], [7.888, 10.376, 6.127], [10.205, 1.551, 12.236], [9.104, 5.886, 6.86], [1.35, 9.315, 8.589], [3.716, 7.057, 13.994], [9.867, 0.024, 10.213], [0.756, 5.748, 11.392], [2.081, 4.222, 8.088], [1.308, 1.248, 7.864], [0.946, 4.78, 7.081], [2.177, 1.953, 5.48], [2.524, 7.702, 13.096], [8.712, 1.345, 8.188], [6.929, 10.048, 11.752], [7.343, 9.203, 7.127], [6.665, 4.953, 6.587], [4.425, 2.176, 13.415], [1.139, 9.95, 6.0], [4.954, 6.715, 13.032], [3.976, 5.683, 9.764], [8.544, 0.18, 9.311], [5.803, 9.532, 7.519], [6.145, 2.661, 8.058], [0.892, 7.412, 6.739], [7.179, 6.339, 8.746], [7.388, 4.691, 15.247], [1.393, 3.827, 9.542], [0.434, 0.414, 11.334], [2.012, 0.276, 8.975], [4.918, 3.121, 5.742], [3.221, 4.995, 11.055], [10.025, 1.533, 5.898], [1.74, 0.826, 10.462], [1.256, 8.63, 13.4], [5.141, 4.612, 9.424], [3.613, 2.255, 6.253], [4.426, 7.142, 10.128], [8.192, 9.442, 12.676], [2.041, 9.71, 21.671], [9.047, 8.039, 22.801], [0.308, 5.602, 21.193], [0.448, 9.133, 19.241], [9.056, 2.724, 20.555], [7.149, 5.799, 16.978], [9.057, 4.613, 21.698], [8.027, 0.115, 14.469], [5.515, 8.005, 19.163], [7.298, 6.794, 22.929], [3.792, 6.36, 19.233], [7.274, 1.153, 20.41], [5.545, 1.646, 22.375], [3.327, 5.704, 14.822], [7.267, 9.043, 19.546], [2.87, 2.83, 15.637], [0.322, 3.26, 16.866], [3.848, 1.25, 20.442], [3.788, 0.311, 22.208], [7.289, 0.31, 22.22], [5.545, 8.047, 22.794], [2.115, 1.497, 18.705], [5.541, 1.658, 18.62], [5.637, 7.226, 17.383], [3.813, 3.807, 19.862], [3.8, 9.233, 23.511], [10.285, 5.607, 15.595], [9.048, 1.643, 22.391], [0.12, 0.621, 18.373], [0.272, 5.172, 17.525], [3.875, 0.364, 18.559], [3.808, 5.605, 21.191], [1.086, 7.282, 17.143], [2.047, 1.647, 22.373], [7.274, 6.38, 19.217], [2.036, 7.14, 20.994], [6.66, 5.672, 13.48], [3.72, 9.036, 19.503], [1.375, 9.048, 15.02], [8.988, 9.872, 17.976], [2.032, 2.644, 20.498], [5.558, 4.619, 21.688], [4.935, 4.644, 17.254], [0.287, 0.309, 22.218], [5.538, 7.139, 20.989], [3.797, 6.792, 22.932], [8.766, 7.209, 17.208], [0.293, 9.229, 23.52], [3.247, 0.399, 15.122], [7.275, 0.383, 18.535], [7.287, 9.232, 23.52], [8.359, 1.847, 15.366], [2.057, 4.617, 21.69], [0.298, 6.788, 22.938], [7.298, 3.678, 20.146], [7.313, 5.603, 21.191], [0.249, 6.375, 19.273], [2.604, 9.569, 17.374], [0.448, 2.59, 14.548], [5.546, 9.712, 21.659], [9.172, 3.631, 15.498], [8.97, 1.776, 18.647], [10.184, 7.671, 15.681], [9.006, 8.031, 19.052], [5.569, 2.693, 20.527], [2.044, 8.042, 22.8], [9.15, 9.328, 15.353], [8.735, 4.548, 17.425], [0.276, 1.237, 20.406], [9.05, 7.136, 20.993], [9.041, 9.706, 21.674], [1.976, 7.89, 18.908], [0.321, 3.738, 19.99], [6.702, 7.078, 15.21], [8.446, 6.437, 13.068], [5.698, 8.464, 15.91], [9.201, 5.277, 12.391], [4.13, 8.182, 15.101], [1.238, 2.384, 15.912], [6.43, 3.762, 12.848], [10.402, 7.778, 13.587], [0.94, 0.774, 16.429], [6.404, 10.009, 15.295], [5.846, 8.927, 11.592], [3.595, 1.792, 14.602], [5.419, 7.454, 11.282], [5.573, 9.751, 17.781], [9.075, 7.943, 12.573], [3.465, 4.478, 16.161], [3.83, 4.928, 18.503]]}, "structure_after_r2SCAN": {"cell_angstrom": [10.5, 10.5, 29.0], "elements": "Si O Si O O O O Si Si Si O Si Si O O O O O Si O O O Si Si O O Si O O Si Si O Si O O O O O Si O O Si O O O O O Si Si O O O O Si Si O O O O O O Si Si O O O O Si O Si O O O Hf Hf O Hf Hf O Hf Hf O O O O O O O O O Hf Hf Hf O O O O O O O Hf Hf Hf Hf O O O O Hf O O O Hf O O Hf O O O O O Hf O O O O O Hf O O O O Hf O Hf Hf Hf Hf O O O O O Hf O O O Ti Be O Be O O O O O Be Be O Be Ti Be", "tags": "111110010000110110011101010101100001001110000101001011000001110010111011222111211211211111222111121211121212111112122212112122121112111112111221111111111111111111", "positions_angstrom": [[7.362, 5.49, 10.124], [0.923, 9.961, 12.399], [1.704, 4.546, 10.99], [2.128, 4.916, 17.465], [7.302, 0.306, 10.318], [4.228, 0.771, 6.427], [3.615, 0.023, 8.782], [10.143, 6.626, 10.483], [8.544, 1.323, 6.543], [1.654, 8.799, 7.047], [7.317, 7.693, 6.524], [6.32, 3.353, 6.579], [1.973, 10.295, 15.842], [6.579, 0.978, 12.688], [10.498, 6.438, 8.968], [7.399, 3.867, 9.985], [8.92, 5.527, 10.774], [3.289, 8.769, 6.878], [4.272, 9.977, 7.397], [6.511, 6.206, 11.28], [1.372, 3.545, 12.206], [9.299, 4.082, 13.096], [1.027, 1.058, 6.258], [5.951, 3.252, 9.571], [3.034, 5.487, 8.444], [5.363, 2.363, 10.798], [7.544, 6.204, 7.167], [9.623, 7.973, 11.082], [8.376, 9.32, 8.407], [5.598, 2.384, 12.447], [0.053, 3.04, 12.962], [3.107, 3.1, 7.553], [0.102, 6.146, 7.389], [7.594, 2.522, 5.994], [7.888, 10.376, 6.127], [10.15, 1.664, 12.206], [9.104, 5.886, 6.86], [1.35, 9.315, 8.589], [3.59, 7.177, 13.814], [9.857, 0.067, 10.213], [0.789, 5.861, 11.339], [2.081, 4.222, 8.088], [1.308, 1.248, 7.864], [0.946, 4.78, 7.081], [2.177, 1.953, 5.48], [2.415, 7.784, 12.882], [8.712, 1.345, 8.188], [6.876, 10.096, 11.724], [7.343, 9.203, 7.127], [6.665, 4.953, 6.587], [4.32, 2.173, 13.374], [1.139, 9.95, 6.0], [4.836, 6.76, 12.903], [3.979, 5.695, 9.75], [8.544, 0.18, 9.311], [5.803, 9.532, 7.519], [6.145, 2.661, 8.058], [0.892, 7.412, 6.739], [7.179, 6.339, 8.746], [7.178, 4.807, 15.215], [1.384, 3.848, 9.543], [0.404, 0.53, 11.311], [2.012, 0.276, 8.975], [4.918, 3.121, 5.742], [3.234, 4.991, 11.041], [10.025, 1.533, 5.898], [1.733, 0.876, 10.45], [1.164, 8.688, 13.304], [5.172, 4.65, 9.409], [3.613, 2.255, 6.253], [4.406, 7.168, 10.083], [8.138, 9.503, 12.652], [1.705, 9.983, 21.478], [8.711, 8.311, 22.608], [-0.028, 5.875, 21.0], [0.18, 9.312, 19.11], [8.708, 3.005, 20.377], [6.94, 6.022, 16.916], [8.721, 4.885, 21.505], [8.011, 0.206, 14.426], [5.263, 8.284, 18.979], [6.962, 7.066, 22.736], [3.447, 6.592, 19.033], [6.949, 1.39, 20.217], [5.21, 1.919, 22.182], [3.145, 5.884, 14.698], [7.038, 9.28, 19.299], [2.688, 2.955, 15.51], [0.045, 3.152, 16.929], [3.503, 1.534, 20.258], [3.452, 0.584, 22.015], [6.954, 0.583, 22.026], [5.209, 8.32, 22.601], [1.814, 1.761, 18.51], [5.218, 1.934, 18.449], [5.376, 7.466, 17.202], [3.49, 4.068, 19.687], [3.464, 9.506, 23.318], [10.154, 5.603, 15.584], [8.712, 1.915, 22.198], [-0.226, 1.262, 18.015], [0.046, 5.248, 17.563], [3.585, 0.604, 18.379], [3.472, 5.878, 20.998], [0.906, 7.38, 17.031], [1.711, 1.919, 22.18], [6.846, 6.53, 19.03], [1.7, 7.412, 20.801], [6.523, 5.737, 13.416], [3.469, 9.315, 19.413], [1.358, 9.104, 14.901], [8.79, 10.288, 17.832], [1.721, 2.892, 20.308], [5.222, 4.892, 21.495], [4.648, 4.862, 17.122], [-0.049, 0.581, 22.025], [5.202, 7.411, 20.796], [3.462, 7.064, 22.739], [8.544, 7.448, 17.074], [-0.043, 9.501, 23.326], [3.257, 0.526, 15.273], [6.98, 0.646, 18.323], [6.951, 9.504, 23.326], [8.266, 1.941, 15.339], [1.721, 4.889, 21.496], [-0.038, 7.06, 22.745], [6.955, 3.936, 20.0], [6.977, 5.876, 20.998], [-0.107, 6.611, 19.111], [2.361, 9.668, 17.288], [0.27, 2.838, 14.521], [5.211, 9.984, 21.466], [8.95, 3.781, 15.447], [8.526, 2.191, 18.462], [10.059, 7.701, 15.585], [8.876, 8.4, 18.872], [5.237, 2.951, 20.341], [1.708, 8.315, 22.606], [9.191, 9.454, 15.256], [8.525, 4.744, 17.365], [-0.078, 1.551, 20.18], [8.715, 7.408, 20.8], [8.705, 9.979, 21.48], [1.745, 8.167, 18.754], [0.012, 4.044, 19.707], [6.518, 7.207, 15.086], [8.325, 6.539, 13.083], [5.537, 8.618, 15.737], [9.05, 5.391, 12.377], [4.021, 8.376, 14.826], [1.077, 2.488, 15.803], [6.297, 3.802, 12.838], [10.335, 7.806, 13.511], [0.801, 0.887, 16.168], [6.453, 10.144, 15.386], [5.803, 8.96, 11.575], [3.51, 1.882, 14.599], [5.372, 7.492, 11.241], [5.26, 10.013, 17.667], [8.987, 8.017, 12.517], [3.222, 4.633, 16.023], [3.524, 5.14, 18.342]]}, "run_times": ["melt and quench of 2 cells with the learned potential PET-MAD, 64 runs (162 atoms): 3,351 to 7,059 s each on 4 vCPUs (AMD EPYC).", "r²SCAN relaxation, 128 runs (162 atoms): 124 to 1,234 s each on 16 vCPUs (AMD EPYC, Intel Xeon).", "HSE06 single point, 4 runs (162 atoms): 381 to 1,154 s each on 16 vCPUs (AMD EPYC, Intel Xeon)."]}